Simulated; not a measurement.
{"material": "TaNi₃ on Si(110)", "family": "metallic compounds on silicon and germanium", "design": {"semiconductor": "Si", "face": "(110)", "contact": "TaNi3"}, "name": "TaNi₃ on Si(110)", "semiconductor": "Si", "semiconductor_face": "(110)", "contact": "TaNi3", "contact_structure": "relaxed from COD 1522612", "contact_space_group": "I4/mmm", "spin": "none, so any magnetic order is left out", "terminating_element": null, "segregated_element": null, "method": "Periodic cells of alternating semiconductor and contact, each with two interfaces and its own orientation of the contact, which takes the strain. The learned potential PET-MAD chose each cell's endings and arrangement. Our DFT code then relaxed all but the semiconductor's middle in r²SCAN (PAW, 480 eV). A barrier joins r²SCAN's Fermi level to the bulk's HSE06 band edges through the electrostatic potential in that middle, with spin–orbit coupling in the valence edge. It and the interface energy are means of the cell's two interfaces. The interface energy is against the bulk semiconductor and the strained contact, whose strain energy is the learned potential's, at the chemical potentials given, which are in the middle of any range that is left free, and against the pure element for any added atoms. That with no reservoir has each cell at the potentials that favour it least, of those that the two crystals allow. A relaxation has settled once its forces are under 0.12 eV/Å and the next step promises under 0.03 eV, or once they are under 0.35 eV/Å and two steps have gained under 0.03 eV.", "check_against_measurements": {"summary": "This method failed its comparison with measurements on such contacts. Against published barriers of 12 compound contacts on Si and Ge, half of them sputtered nitrides and most with one reading, it was 0.30 eV off (root mean square). The difference between two contacts was 0.36 eV off, which is worse than the 0.26 eV of predicting none, and had the right sign in only 7 of 18 pairs that differ by 0.2 eV or more. Three of the nitrides, including the worst miss, had an amorphous layer at the interface, which the calculation lacks, but it fails without them too. SiGe and interface energies are unchecked. So these values are this method's, and aren't known to be a real contact's.", "properties": {}}, "notes": ["every interface is clean and at 0 K; the search lets the outer 3 to 4 Å of each crystal mix, which for a reactive metal can take up most or all of the contact, as that may be only 11 Å thick", "the search is short and can miss the lowest arrangement, and the barriers have no image lowering or band bending", "the k-mesh is shifted to leave out the zone's centre, so states at a band's very edge aren't sampled; a negative barrier means that the Fermi level lies in the band, and its size is rough", "VASP supplied the band edges' small steps from the k-mesh to the true extrema, and the spin–orbit shift"], "caution": "Some of these results are doubtful; see the notes after them.", "electron_barrier_eV": 0.51, "hole_barrier_eV": 0.61, "hse06_band_gap_eV": 1.12, "interface_energy_J_per_m2": 0.19, "interface_energy_with_no_reservoir_J_per_m2": 0.49, "values_are": "means over the cells", "cells_without_a_result": 0, "barrier_standard_error_eV": 0.08, "barrier_standard_error_is": "from the 0.14 eV by which such a contact's cells usually scatter", "chemical_potentials_against_the_elements_eV": {"Si": 0.0, "Ta": -0.68, "Ni": -0.23}, "cells": [{"contact_face": "(101)", "contact_strains_percent": [0.8, -6.7], "area_angstrom2": 41.8, "formula": "Ni40Si50Ta9", "electron_barrier_eV": 0.56, "hole_barrier_eV": 0.56, "interface_energy_J_per_m2": -0.11, "rough_electron_barriers_at_the_semiconductors_upper_and_lower_faces_from_the_field_in_its_middle_eV": [0.74, 0.38], "depth_of_the_deepest_atom_whose_bonding_differs_from_the_bulks_angstrom": 4.1, "k_mesh": [4, 4, 1], "largest_force_eV_per_angstrom": 0.114, "relaxation_settled": true, "thickest_mixed_layer_angstrom": 2.0, "contact_atoms": 49, "contact_atoms_over_3.6_angstrom_from_the_semiconductors": 21, "structure_from_the_learned_potential": {"lattice_angstrom": [[3.846, 5.44, 0.0], [-3.846, 5.44, 0.0], [1.996, -2.403, 35.781]], "species": ["Ta", "Ta", "Ta", "Ni", "Ni", "Ni", "Ni", "Ni", "Ni", "Ni", "Ni", "Ni", "Si", "Si", "Si", "Si", "Ni", "Si", "Ni", "Si", "Si", "Si", "Si", "Si", "Si", "Si", "Si", "Si", "Si", "Si", "Si", "Si", "Si", "Si", "Si", "Si", "Si", "Si", "Si", "Si", "Si", "Si", "Si", "Si", "Si", "Si", "Si", "Si", "Si", "Si", "Si", "Si", "Si", "Si", "Si", "Si", "Si", "Si", "Si", "Si", "Ni", "Ni", "Si", "Si", "Si", "Si", "Ni", "Ni", "Ni", "Ni", "Ni", "Ni", "Ni", "Ni", "Ni", "Ta", "Ta", "Ta", "Ni", "Ni", "Ni", "Ni", "Ni", "Ni", "Ni", "Ni", "Ni", "Ta", "Ta", "Ta", "Ni", "Ni", "Ni", "Ni", "Ni", "Ni", "Ni", "Ni", "Ni"], "cartesian_positions_angstrom": [[-1.699, 5.405, -13.999], [-1.708, 9.037, -13.984], [2.148, 7.212, -13.968], [-0.198, 10.834, -13.176], [-0.192, 7.212, -13.222], [-0.191, 3.592, -13.221], [-2.442, 3.638, -12.3], [1.345, 5.42, -12.268], [-2.508, 7.19, -12.312], [-0.903, 8.979, -11.441], [-0.997, 5.521, -11.221], [-0.937, 1.762, -11.298], [0.623, 7.283, -11.09], [-3.354, 5.383, -11.014], [0.558, 3.604, -11.13], [-1.725, 7.336, -10.013], [-2.554, 3.636, -9.75], [2.522, 6.144, -9.253], [0.027, 2.593, -9.153], [0.298, 5.267, -9.406], [-0.134, 9.722, -8.025], [1.948, 2.709, -7.716], [-1.909, 2.684, -7.751], [-1.938, 6.796, -5.788], [1.942, 6.815, -5.778], [-3.836, 5.394, -5.87], [0.008, 5.514, -5.651], [-0.025, 4.086, -7.445], [0.0, 9.519, -3.846], [0.0, 4.08, -3.846], [1.923, 2.72, -3.846], [-1.923, 2.72, -3.846], [-1.923, 6.8, -1.923], [1.923, 6.8, -1.923], [-3.846, 5.44, -1.923], [0.0, 5.44, -1.923], [0.0, 9.519, 0.0], [0.0, 4.08, 0.0], [-1.923, 8.159, 0.0], [-1.923, 2.72, 0.0], [-1.923, 6.8, 1.923], [1.923, 6.8, 1.923], [-3.846, 5.44, 1.923], [0.0, 5.44, 1.923], [0.0, 9.519, 3.846], [0.0, 4.08, 3.846], [-1.923, 8.159, 3.846], [-1.923, 2.72, 3.846], [-1.918, 6.791, 5.8], [1.908, 6.811, 5.772], [-3.864, 5.461, 5.733], [0.01, 5.435, 5.782], [-0.037, 9.527, 7.612], [-1.954, 2.77, 7.666], [0.025, 4.038, 7.687], [-1.9, 8.11, 7.775], [-0.048, 0.174, 9.372], [2.043, 7.189, 9.779], [-1.85, 6.75, 9.779], [-0.258, 4.859, 9.861], [0.161, 6.709, 11.039], [-0.408, 3.012, 11.148], [-0.426, 10.116, 11.407], [1.088, 4.768, 12.124], [1.342, 8.424, 12.142], [-2.697, 6.72, 12.133], [-1.166, 4.933, 12.552], [-1.12, 8.367, 12.566], [2.699, 6.564, 12.614], [0.469, 10.243, 13.463], [0.4, 3.02, 13.473], [0.438, 6.636, 13.509], [1.971, 4.797, 14.315], [-1.888, 6.651, 14.315], [-1.885, 2.996, 14.347], [-0.38, 4.829, 15.124], [-0.378, 1.179, 15.146], [-0.375, 8.436, 15.154], [1.144, 3.006, 15.979], [1.154, 6.622, 16.0], [-2.694, 4.816, 15.985], [2.677, 4.811, 16.801], [-1.17, 3.003, 16.8], [-1.176, 6.628, 16.798], [0.354, 4.815, 17.615], [0.357, 8.438, 17.627], [0.355, 1.186, 17.622], [-1.966, 4.814, 18.466], [1.878, 3.002, 18.461], [1.883, 6.625, 18.471], [-0.439, 3.0, 19.309], [-0.439, 6.629, 19.31], [-0.437, 10.251, 19.321], [1.083, 4.816, 20.124], [1.09, 8.44, 20.135], [-2.761, 6.625, 20.128], [-1.235, 4.808, 20.937], [-1.232, 8.443, 20.928], [2.615, 6.624, 20.948]]}, "structure_relaxed_in_r2scan": {"lattice_angstrom": [[3.846, 5.44, 0.0], [-3.846, 5.44, 0.0], [2.021, -2.351, 35.808]], "species": ["Ta", "Ta", "Ta", "Ni", "Ni", "Ni", "Ni", "Ni", "Ni", "Ni", "Ni", "Ni", "Si", "Si", "Si", "Si", "Ni", "Si", "Ni", "Si", "Si", "Si", "Si", "Si", "Si", "Si", "Si", "Si", "Si", "Si", "Si", "Si", "Si", "Si", "Si", "Si", "Si", "Si", "Si", "Si", "Si", "Si", "Si", "Si", "Si", "Si", "Si", "Si", "Si", "Si", "Si", "Si", "Si", "Si", "Si", "Si", "Si", "Si", "Si", "Si", "Ni", "Ni", "Si", "Si", "Si", "Si", "Ni", "Ni", "Ni", "Ni", "Ni", "Ni", "Ni", "Ni", "Ni", "Ta", "Ta", "Ta", "Ni", "Ni", "Ni", "Ni", "Ni", "Ni", "Ni", "Ni", "Ni", "Ta", "Ta", "Ta", "Ni", "Ni", "Ni", "Ni", "Ni", "Ni", "Ni", "Ni", "Ni"], "cartesian_positions_angstrom": [[-1.685, 5.361, -13.997], [-1.701, 8.995, -14.013], [2.159, 7.173, -13.98], [-0.192, 10.79, -13.195], [-0.192, 7.174, -13.229], [-0.186, 3.536, -13.214], [-2.421, 3.607, -12.278], [1.355, 5.383, -12.27], [-2.505, 7.176, -12.289], [-0.916, 8.952, -11.477], [-1.001, 5.532, -11.235], [-0.92, 1.703, -11.271], [0.632, 7.251, -11.12], [-3.362, 5.337, -11.042], [0.532, 3.598, -11.119], [-1.692, 7.349, -10.021], [-2.656, 3.578, -9.743], [2.498, 6.191, -9.177], [0.083, 2.566, -9.144], [0.304, 5.286, -9.399], [-0.182, 9.751, -8.027], [1.93, 2.718, -7.697], [-1.909, 2.719, -7.743], [-1.934, 6.795, -5.778], [1.946, 6.841, -5.782], [-3.841, 5.398, -5.864], [0.021, 5.522, -5.646], [-0.054, 4.103, -7.443], [0.0, 9.519, -3.846], [0.0, 4.08, -3.846], [1.923, 2.72, -3.846], [-1.923, 2.72, -3.846], [-1.923, 6.8, -1.923], [1.923, 6.8, -1.923], [-3.846, 5.44, -1.923], [0.0, 5.44, -1.923], [0.0, 9.519, 0.0], [0.0, 4.08, 0.0], [-1.923, 8.159, 0.0], [-1.923, 2.72, 0.0], [-1.923, 6.8, 1.923], [1.923, 6.8, 1.923], [-3.846, 5.44, 1.923], [0.0, 5.44, 1.923], [0.0, 9.519, 3.846], [0.0, 4.08, 3.846], [-1.923, 8.159, 3.846], [-1.923, 2.72, 3.846], [-1.927, 6.78, 5.792], [1.902, 6.812, 5.764], [-3.876, 5.456, 5.725], [0.007, 5.43, 5.773], [-0.058, 9.505, 7.586], [-1.962, 2.765, 7.653], [0.021, 4.03, 7.67], [-1.917, 8.085, 7.76], [-0.101, 0.138, 9.341], [2.002, 7.18, 9.765], [-1.895, 6.661, 9.719], [-0.315, 4.861, 9.842], [0.142, 6.697, 11.062], [-0.468, 3.022, 11.158], [-0.466, 10.158, 11.417], [1.092, 4.78, 12.164], [1.329, 8.423, 12.17], [-2.641, 6.743, 12.098], [-1.153, 4.943, 12.554], [-1.083, 8.394, 12.606], [2.738, 6.574, 12.638], [0.485, 10.258, 13.453], [0.408, 3.009, 13.467], [0.454, 6.646, 13.52], [1.982, 4.804, 14.34], [-1.885, 6.663, 14.307], [-1.875, 3.014, 14.358], [-0.379, 4.843, 15.123], [-0.374, 1.191, 15.162], [-0.372, 8.439, 15.168], [1.144, 3.019, 15.991], [1.156, 6.631, 16.016], [-2.694, 4.826, 16.003], [2.693, 4.82, 16.824], [-1.155, 3.014, 16.818], [-1.167, 6.636, 16.809], [0.372, 4.828, 17.618], [0.375, 8.448, 17.637], [0.375, 1.195, 17.634], [-1.943, 4.821, 18.477], [1.896, 3.013, 18.473], [1.902, 6.635, 18.486], [-0.419, 3.006, 19.329], [-0.421, 6.637, 19.318], [-0.416, 10.265, 19.331], [1.106, 4.824, 20.131], [1.108, 8.45, 20.143], [-2.737, 6.633, 20.136], [-1.202, 4.816, 20.948], [-1.204, 8.456, 20.933], [2.651, 6.639, 20.955]]}}, {"contact_face": "(001)", "contact_strains_percent": [6.9, 0.8], "area_angstrom2": 83.7, "formula": "Ni86Si106Ta24", "electron_barrier_eV": 0.5, "hole_barrier_eV": 0.62, "interface_energy_J_per_m2": 0.16, "rough_electron_barriers_at_the_semiconductors_upper_and_lower_faces_from_the_field_in_its_middle_eV": [0.55, 0.44], "k_mesh": [6, 2, 1], "largest_force_eV_per_angstrom": 0.088, "relaxation_settled": true, "thickest_mixed_layer_angstrom": 1.2, "contact_atoms": 110, "contact_atoms_over_3.6_angstrom_from_the_semiconductors": 66, "structure_from_the_learned_potential": {"lattice_angstrom": [[0.0, 5.44, 0.0], [-15.386, 0.0, 0.0], [2.771, 0.187, 40.557]], "species": ["Ta", "Ta", "Ta", "Ni", "Ta", "Ta", "Ta", "Ni", "Ni", "Ni", "Ni", "Ni", "Ni", "Ni", "Ni", "Ni", "Ni", "Ni", "Ni", "Ni", "Ni", "Ni", "Ni", "Ni", "Si", "Si", "Si", "Si", "Si", "Si", "Si", "Si", "Si", "Ni", "Si", "Si", "Si", "Si", "Si", "Si", "Si", "Si", "Si", "Si", "Si", "Si", "Si", "Si", "Si", "Si", "Si", "Si", "Si", "Si", "Si", "Si", "Si", "Si", "Si", "Si", "Si", "Si", "Si", "Si", "Si", "Si", "Si", "Si", "Si", "Si", "Si", "Si", "Si", "Si", "Si", "Si", "Si", "Si", "Si", "Si", "Si", "Si", "Si", "Si", "Si", "Si", "Si", "Si", "Si", "Si", "Si", "Si", "Si", "Si", "Si", "Si", "Si", "Si", "Si", "Si", "Si", "Si", "Si", "Si", "Si", "Si", "Si", "Si", "Si", "Si", "Si", "Si", "Si", "Si", "Si", "Si", "Si", "Si", "Si", "Si", "Si", "Si", "Ni", "Si", "Si", "Si", "Si", "Si", "Si", "Si", "Si", "Si", "Ni", "Ni", "Ni", "Ni", "Ni", "Ni", "Ni", "Ni", "Ni", "Ni", "Ni", "Ni", "Ni", "Ni", "Ni", "Ni", "Ni", "Ni", "Ta", "Ta", "Ta", "Ta", "Ta", "Ta", "Ni", "Ni", "Ni", "Ni", "Ni", "Ni", "Ni", "Ni", "Ni", "Ni", "Ni", "Ni", "Ni", "Ni", "Ni", "Ni", "Ni", "Ni", "Ta", "Ta", "Ta", "Ta", "Ta", "Ta", "Ni", "Ni", "Ni", "Ni", "Ni", "Ni", "Ni", "Ni", "Ni", "Ni", "Ni", "Ni", "Ni", "Ni", "Ni", "Ni", "Ni", "Ni", "Ta", "Ta", "Ta", "Ta", "Ta", "Ta", "Ni", "Ni", "Ni", "Ni", "Ni", "Ni", "Ni", "Ni", "Ni", "Ni", "Ni", "Ni"], "cartesian_positions_angstrom": [[-9.532, 4.662, -15.037], [-12.078, 1.961, -15.015], [-6.983, 1.926, -15.007], [-6.975, 4.649, -14.988], [-1.843, 1.937, -14.946], [-14.64, 4.669, -14.962], [-4.426, 4.657, -14.963], [-9.526, 1.957, -14.996], [-12.092, 4.67, -14.962], [-14.637, 1.953, -14.899], [-4.435, 1.934, -14.891], [-1.838, 4.649, -14.766], [-8.29, 0.536, -13.258], [-10.781, 0.615, -13.273], [-8.282, 3.318, -13.242], [-10.774, 3.315, -13.233], [-5.787, 0.5, -13.164], [-13.284, 0.598, -13.18], [-5.803, 3.338, -13.165], [-13.252, 3.312, -13.141], [-0.474, 0.644, -13.075], [-3.199, 0.646, -13.068], [-0.437, 3.243, -13.065], [-3.237, 3.222, -13.052], [-1.831, 4.648, -11.929], [-9.501, 1.968, -11.931], [-11.903, 4.698, -11.856], [-7.178, 4.594, -11.772], [-4.723, 1.942, -11.777], [-14.373, 1.963, -11.748], [-14.566, 4.66, -11.728], [-4.458, 4.642, -11.708], [-1.817, 1.993, -11.704], [-7.104, 1.862, -11.4], [-7.606, 0.087, -9.666], [-9.607, 1.354, -9.682], [-11.624, 0.073, -9.661], [-5.692, 1.531, -9.571], [-1.917, 1.184, -9.531], [-13.589, 1.401, -9.549], [-15.338, 5.292, -9.541], [-3.938, 5.389, -9.523], [-9.596, 2.773, -7.783], [-11.545, 4.109, -7.753], [-7.664, 4.139, -7.728], [-1.923, 2.66, -7.682], [-13.45, 2.738, -7.653], [-3.825, 4.042, -7.632], [-5.765, 2.783, -7.622], [-0.006, 4.0, -7.625], [-13.442, 1.341, -5.762], [-9.614, 1.405, -5.815], [-5.777, 1.351, -5.759], [-1.92, 1.344, -5.745], [-11.516, -0.002, -5.79], [-7.711, 0.017, -5.775], [-3.841, 0.006, -5.75], [0.003, -0.001, -5.761], [-11.539, 4.08, -3.846], [-7.693, 4.08, -3.846], [-3.846, 4.08, -3.846], [0.0, 4.08, -3.846], [-9.616, 2.72, -3.846], [-5.77, 2.72, -3.846], [-1.923, 2.72, -3.846], [-13.462, 2.72, -3.846], [-9.616, 1.36, -1.923], [-5.77, 1.36, -1.923], [-1.923, 1.36, -1.923], [-13.462, 1.36, -1.923], [-7.693, 0.0, -1.923], [-3.846, 0.0, -1.923], [0.0, 0.0, -1.923], [-11.539, 0.0, -1.923], [-7.693, 4.08, 0.0], [-3.846, 4.08, 0.0], [0.0, 4.08, 0.0], [-11.539, 4.08, 0.0], [-5.77, 2.72, 0.0], [-1.923, 2.72, 0.0], [-13.462, 2.72, 0.0], [-9.616, 2.72, 0.0], [-5.77, 1.36, 1.923], [-1.923, 1.36, 1.923], [-13.462, 1.36, 1.923], [-9.616, 1.36, 1.923], [-3.846, 0.0, 1.923], [0.0, 0.0, 1.923], [-11.539, 0.0, 1.923], [-7.693, 0.0, 1.923], [-3.846, 4.08, 3.846], [0.0, 4.08, 3.846], [-11.539, 4.08, 3.846], [-7.693, 4.08, 3.846], [-1.923, 2.72, 3.846], [-13.462, 2.72, 3.846], [-9.616, 2.72, 3.846], [-5.77, 2.72, 3.846], [-1.932, 1.345, 5.749], [-13.45, 1.343, 5.762], [-9.632, 1.381, 5.793], [-5.772, 1.351, 5.773], [-0.003, 0.004, 5.76], [-11.533, -0.016, 5.791], [-7.712, 0.018, 5.764], [-3.847, -0.007, 5.764], [-15.394, 4.012, 7.625], [-5.775, 2.777, 7.654], [-13.472, 2.726, 7.663], [-7.7, 4.077, 7.669], [-3.833, 4.065, 7.683], [-1.919, 2.677, 7.676], [-9.626, 2.734, 7.746], [-11.561, 4.093, 7.756], [-3.893, 0.05, 9.55], [-7.605, 0.002, 9.555], [-13.624, 1.398, 9.576], [-15.379, 5.248, 9.587], [-1.88, 1.259, 9.581], [-5.803, 1.528, 9.608], [-11.62, 0.103, 9.635], [-9.59, 1.318, 9.637], [-1.526, 4.918, 11.395], [-1.614, 2.26, 11.647], [-6.815, 2.15, 11.748], [-4.076, 4.81, 11.754], [-6.96, 4.831, 11.767], [-14.265, 2.129, 11.765], [-14.52, 4.824, 11.806], [-4.216, 2.153, 11.816], [-9.448, 2.111, 11.844], [-11.805, 4.834, 11.857], [-5.523, 3.547, 13.072], [-5.509, 0.721, 13.082], [-13.127, 3.472, 13.139], [-0.325, 0.858, 13.128], [-8.131, 3.502, 13.145], [-2.868, 0.806, 13.133], [-0.322, 3.443, 13.146], [-2.84, 3.526, 13.149], [-8.102, 0.756, 13.173], [-13.134, 0.768, 13.177], [-10.623, 3.476, 13.2], [-10.618, 0.758, 13.246], [-4.208, 2.151, 14.843], [-6.767, 4.843, 14.888], [-1.606, 4.876, 14.893], [-14.438, 2.14, 14.913], [-11.905, 4.833, 14.936], [-9.321, 2.132, 14.938], [-14.459, 4.861, 14.966], [-6.768, 2.128, 14.963], [-4.182, 4.873, 14.958], [-11.889, 2.128, 15.002], [-9.337, 4.841, 14.999], [-1.623, 2.132, 14.998], [-2.916, 0.777, 16.7], [-0.348, 3.502, 16.714], [-8.031, 0.777, 16.714], [-5.47, 3.493, 16.684], [-13.186, 0.761, 16.724], [-10.613, 3.489, 16.737], [-2.916, 3.503, 16.695], [-0.346, 0.771, 16.716], [-8.03, 3.481, 16.716], [-5.47, 0.779, 16.687], [-13.187, 3.501, 16.725], [-10.612, 0.766, 16.734], [-4.189, 4.856, 18.483], [-1.63, 2.136, 18.488], [-9.324, 4.851, 18.497], [-6.751, 2.133, 18.488], [-14.458, 4.854, 18.51], [-11.898, 2.131, 18.502], [-6.751, 4.852, 18.485], [-4.192, 2.138, 18.487], [-11.898, 4.852, 18.511], [-9.325, 2.13, 18.501], [-1.631, 4.855, 18.498], [-14.457, 2.134, 18.506], [-5.47, 0.77, 20.258], [-2.905, 3.488, 20.269], [-10.618, 0.778, 20.276], [-8.044, 3.496, 20.261], [-0.349, 0.773, 20.283], [-13.179, 3.489, 20.288], [-5.47, 3.494, 20.259], [-2.905, 0.776, 20.269], [-10.617, 3.487, 20.277], [-8.043, 0.769, 20.261], [-0.349, 3.49, 20.283], [-13.179, 0.774, 20.288], [-6.757, 4.853, 22.024], [-4.182, 2.13, 22.03], [-11.903, 4.854, 22.058], [-9.335, 2.135, 22.036], [-1.619, 4.849, 22.057], [-14.455, 2.131, 22.078], [-9.335, 4.857, 22.034], [-6.759, 2.132, 22.021], [-14.456, 4.852, 22.072], [-11.905, 2.133, 22.068], [-4.184, 4.85, 22.035], [-1.619, 2.129, 22.062], [-8.05, 0.779, 23.792], [-5.469, 3.481, 23.787], [-13.182, 0.763, 23.881], [-10.623, 3.506, 23.827], [-2.901, 0.764, 23.827], [-0.343, 3.491, 23.88], [-8.049, 3.495, 23.786], [-5.471, 0.774, 23.788], [-13.182, 3.499, 23.882], [-10.622, 0.768, 23.831], [-2.902, 3.484, 23.828], [-0.343, 0.762, 23.88]]}, "structure_relaxed_in_r2scan": {"lattice_angstrom": [[0.0, 5.44, 0.0], [-15.386, 0.0, 0.0], [2.825, 0.193, 40.56]], "species": ["Ta", "Ta", "Ta", "Ni", "Ta", "Ta", "Ta", "Ni", "Ni", "Ni", "Ni", "Ni", "Ni", "Ni", "Ni", "Ni", "Ni", "Ni", "Ni", "Ni", "Ni", "Ni", "Ni", "Ni", "Si", "Si", "Si", "Si", "Si", "Si", "Si", "Si", "Si", "Ni", "Si", "Si", "Si", "Si", "Si", "Si", "Si", "Si", "Si", "Si", "Si", "Si", "Si", "Si", "Si", "Si", "Si", "Si", "Si", "Si", "Si", "Si", "Si", "Si", "Si", "Si", "Si", "Si", "Si", "Si", "Si", "Si", "Si", "Si", "Si", "Si", "Si", "Si", "Si", "Si", "Si", "Si", "Si", "Si", "Si", "Si", "Si", "Si", "Si", "Si", "Si", "Si", "Si", "Si", "Si", "Si", "Si", "Si", "Si", "Si", "Si", "Si", "Si", "Si", "Si", "Si", "Si", "Si", "Si", "Si", "Si", "Si", "Si", "Si", "Si", "Si", "Si", "Si", "Si", "Si", "Si", "Si", "Si", "Si", "Si", "Si", "Si", "Si", "Ni", "Si", "Si", "Si", "Si", "Si", "Si", "Si", "Si", "Si", "Ni", "Ni", "Ni", "Ni", "Ni", "Ni", "Ni", "Ni", "Ni", "Ni", "Ni", "Ni", "Ni", "Ni", "Ni", "Ni", "Ni", "Ni", "Ta", "Ta", "Ta", "Ta", "Ta", "Ta", "Ni", "Ni", "Ni", "Ni", "Ni", "Ni", "Ni", "Ni", "Ni", "Ni", "Ni", "Ni", "Ni", "Ni", "Ni", "Ni", "Ni", "Ni", "Ta", "Ta", "Ta", "Ta", "Ta", "Ta", "Ni", "Ni", "Ni", "Ni", "Ni", "Ni", "Ni", "Ni", "Ni", "Ni", "Ni", "Ni", "Ni", "Ni", "Ni", "Ni", "Ni", "Ni", "Ta", "Ta", "Ta", "Ta", "Ta", "Ta", "Ni", "Ni", "Ni", "Ni", "Ni", "Ni", "Ni", "Ni", "Ni", "Ni", "Ni", "Ni"], "cartesian_positions_angstrom": [[-9.562, 4.663, -15.054], [-12.099, 1.955, -15.032], [-7.026, 1.925, -15.017], [-7.032, 4.651, -15.007], [-1.869, 1.922, -14.884], [-14.653, 4.661, -14.938], [-4.489, 4.649, -14.939], [-9.559, 1.955, -15.003], [-12.102, 4.671, -14.987], [-14.615, 1.966, -14.929], [-4.518, 1.952, -14.919], [-1.873, 4.646, -14.81], [-8.345, 0.539, -13.266], [-10.794, 0.605, -13.282], [-8.331, 3.319, -13.253], [-10.791, 3.325, -13.25], [-5.912, 0.511, -13.155], [-13.223, 0.593, -13.163], [-5.901, 3.339, -13.162], [-13.221, 3.33, -13.152], [-0.251, 0.738, -13.075], [-3.478, 0.728, -13.084], [-0.357, 3.142, -13.009], [-3.372, 3.134, -13.011], [-1.864, 4.735, -12.537], [-9.562, 1.985, -11.949], [-11.896, 4.681, -11.843], [-7.244, 4.596, -11.765], [-4.878, 1.969, -11.74], [-14.244, 1.996, -11.7], [-14.617, 4.64, -11.724], [-4.485, 4.629, -11.733], [-1.865, 1.856, -11.858], [-7.235, 1.798, -11.313], [-7.608, 0.05, -9.638], [-9.582, 1.369, -9.671], [-11.586, 0.058, -9.651], [-5.676, 1.483, -9.529], [-1.905, 1.159, -9.612], [-13.542, 1.408, -9.511], [-15.29, 5.309, -9.534], [-3.931, 5.35, -9.548], [-9.594, 2.772, -7.765], [-11.531, 4.119, -7.729], [-7.663, 4.133, -7.7], [-1.913, 2.629, -7.732], [-13.435, 2.751, -7.628], [-3.812, 4.026, -7.644], [-5.76, 2.774, -7.613], [-0.004, 3.996, -7.635], [-13.442, 1.336, -5.757], [-9.609, 1.406, -5.808], [-5.767, 1.342, -5.755], [-1.915, 1.35, -5.762], [-11.508, 0.007, -5.778], [-7.706, 0.021, -5.764], [-3.826, -0.005, -5.762], [-0.001, -0.009, -5.767], [-11.539, 4.08, -3.846], [-7.693, 4.08, -3.846], [-3.846, 4.08, -3.846], [0.0, 4.08, -3.846], [-9.616, 2.72, -3.846], [-5.77, 2.72, -3.846], [-1.923, 2.72, -3.846], [-13.462, 2.72, -3.846], [-9.616, 1.36, -1.923], [-5.77, 1.36, -1.923], [-1.923, 1.36, -1.923], [-13.462, 1.36, -1.923], [-7.693, 0.0, -1.923], [-3.846, 0.0, -1.923], [0.0, 0.0, -1.923], [-11.539, 0.0, -1.923], [-7.693, 4.08, 0.0], [-3.846, 4.08, 0.0], [0.0, 4.08, 0.0], [-11.539, 4.08, 0.0], [-5.77, 2.72, 0.0], [-1.923, 2.72, 0.0], [-13.462, 2.72, 0.0], [-9.616, 2.72, 0.0], [-5.77, 1.36, 1.923], [-1.923, 1.36, 1.923], [-13.462, 1.36, 1.923], [-9.616, 1.36, 1.923], [-3.846, 0.0, 1.923], [0.0, 0.0, 1.923], [-11.539, 0.0, 1.923], [-7.693, 0.0, 1.923], [-3.846, 4.08, 3.846], [0.0, 4.08, 3.846], [-11.539, 4.08, 3.846], [-7.693, 4.08, 3.846], [-1.923, 2.72, 3.846], [-13.462, 2.72, 3.846], [-9.616, 2.72, 3.846], [-5.77, 2.72, 3.846], [-1.95, 1.363, 5.763], [-13.467, 1.345, 5.767], [-9.658, 1.378, 5.781], [-5.778, 1.347, 5.762], [-0.026, 0.012, 5.767], [-11.552, -0.016, 5.785], [-7.732, 0.032, 5.749], [-3.851, -0.013, 5.774], [-15.417, 4.029, 7.64], [-5.807, 2.786, 7.618], [-13.495, 2.735, 7.664], [-7.74, 4.068, 7.621], [-3.865, 4.084, 7.714], [-1.942, 2.683, 7.705], [-9.653, 2.727, 7.725], [-11.581, 4.099, 7.747], [-3.986, 0.126, 9.549], [-7.667, -0.033, 9.511], [-13.642, 1.417, 9.586], [-15.389, 5.263, 9.608], [-1.925, 1.264, 9.608], [-5.932, 1.512, 9.538], [-11.637, 0.11, 9.626], [-9.612, 1.334, 9.631], [-1.436, 4.842, 11.454], [-1.61, 2.28, 11.673], [-6.706, 2.166, 11.721], [-4.026, 4.836, 11.756], [-6.977, 4.825, 11.712], [-14.259, 2.114, 11.792], [-14.473, 4.813, 11.815], [-4.153, 2.155, 12.115], [-9.429, 2.121, 11.848], [-11.794, 4.815, 11.842], [-5.54, 3.647, 13.061], [-5.536, 0.662, 13.09], [-13.086, 3.459, 13.158], [-0.289, 0.85, 13.156], [-8.105, 3.496, 13.133], [-2.782, 0.749, 13.193], [-0.252, 3.411, 13.185], [-2.781, 3.59, 13.199], [-8.08, 0.763, 13.144], [-13.097, 0.756, 13.178], [-10.597, 3.48, 13.203], [-10.598, 0.75, 13.241], [-4.184, 2.165, 14.793], [-6.764, 4.848, 14.925], [-1.563, 4.863, 14.957], [-14.394, 2.124, 14.941], [-11.871, 4.827, 14.95], [-9.299, 2.128, 14.935], [-14.431, 4.854, 14.975], [-6.727, 2.131, 14.936], [-4.169, 4.88, 14.974], [-11.859, 2.12, 15.004], [-9.306, 4.845, 14.989], [-1.584, 2.131, 15.023], [-2.894, 0.784, 16.712], [-0.308, 3.497, 16.735], [-8.012, 0.788, 16.704], [-5.448, 3.483, 16.685], [-13.147, 0.756, 16.732], [-10.586, 3.488, 16.732], [-2.894, 3.5, 16.707], [-0.305, 0.771, 16.738], [-8.011, 3.473, 16.705], [-5.45, 0.798, 16.689], [-13.149, 3.498, 16.732], [-10.585, 0.763, 16.73], [-4.169, 4.857, 18.488], [-1.602, 2.135, 18.497], [-9.302, 4.851, 18.493], [-6.732, 2.135, 18.49], [-14.429, 4.85, 18.528], [-11.872, 2.129, 18.505], [-6.73, 4.854, 18.476], [-4.168, 2.14, 18.496], [-11.874, 4.847, 18.526], [-9.303, 2.131, 18.506], [-1.604, 4.854, 18.506], [-14.425, 2.132, 18.525], [-5.45, 0.768, 20.252], [-2.879, 3.492, 20.271], [-10.598, 0.781, 20.279], [-8.022, 3.5, 20.255], [-0.324, 0.773, 20.295], [-13.155, 3.488, 20.304], [-5.45, 3.503, 20.253], [-2.879, 0.776, 20.27], [-10.597, 3.485, 20.28], [-8.021, 0.769, 20.254], [-0.324, 3.49, 20.296], [-13.155, 0.774, 20.303], [-6.737, 4.856, 22.02], [-4.161, 2.131, 22.032], [-11.883, 4.855, 22.07], [-9.316, 2.136, 22.038], [-1.599, 4.85, 22.07], [-14.433, 2.128, 22.099], [-9.313, 4.858, 22.022], [-6.738, 2.136, 22.003], [-14.436, 4.85, 22.089], [-11.885, 2.134, 22.08], [-4.163, 4.852, 22.025], [-1.594, 2.131, 22.073], [-8.022, 0.781, 23.781], [-5.455, 3.485, 23.777], [-13.157, 0.767, 23.899], [-10.593, 3.517, 23.825], [-2.888, 0.761, 23.827], [-0.322, 3.483, 23.897], [-8.021, 3.498, 23.775], [-5.457, 0.778, 23.778], [-13.16, 3.492, 23.899], [-10.592, 0.762, 23.832], [-2.891, 3.495, 23.824], [-0.325, 0.767, 23.9]]}}, {"contact_face": "(100)", "contact_strains_percent": [3.8, 0.8], "area_angstrom2": 83.7, "formula": "Ni71Si97Ta23", "electron_barrier_eV": 0.47, "hole_barrier_eV": 0.65, "interface_energy_J_per_m2": 0.53, "depth_of_the_deepest_atom_whose_bonding_differs_from_the_bulks_angstrom": 5.8, "k_mesh": [4, 4, 1], "largest_force_eV_per_angstrom": 0.058, "relaxation_settled": true, "thickest_mixed_layer_angstrom": 2.5, "contact_atoms": 94, "contact_atoms_over_3.6_angstrom_from_the_semiconductors": 43, "structure_from_the_learned_potential": {"lattice_angstrom": [[7.693, 0.0, 0.0], [0.0, 10.879, 0.0], [-1.661, 2.406, 35.49]], "species": ["Ni", "Ni", "Ni", "Ta", "Ni", "Ni", "Ni", "Ta", "Ni", "Ni", "Ta", "Ni", "Si", "Si", "Si", "Si", "Ni", "Ta", "Ni", "Ni", "Ni", "Ni", "Ta", "Ni", "Ni", "Ni", "Si", "Si", "Si", "Si", "Si", "Si", "Si", "Si", "Si", "Si", "Si", "Si", "Si", "Si", "Si", "Si", "Si", "Si", "Si", "Si", "Si", "Si", "Si", "Si", "Si", "Si", "Si", "Si", "Si", "Si", "Si", "Si", "Si", "Si", "Si", "Si", "Si", "Si", "Si", "Si", "Si", "Si", "Si", "Si", "Si", "Si", "Si", "Si", "Si", "Si", "Si", "Si", "Si", "Si", "Si", "Si", "Si", "Si", "Si", "Si", "Si", "Si", "Si", "Si", "Si", "Si", "Si", "Si", "Si", "Si", "Si", "Si", "Si", "Si", "Si", "Si", "Si", "Si", "Si", "Si", "Si", "Si", "Ta", "Si", "Si", "Si", "Si", "Ni", "Si", "Si", "Si", "Si", "Si", "Ni", "Ni", "Ni", "Ni", "Ni", "Ni", "Ni", "Ni", "Ta", "Ta", "Si", "Si", "Ni", "Ni", "Ta", "Ni", "Ni", "Ta", "Ni", "Ni", "Ni", "Ni", "Ni", "Ta", "Ni", "Ni", "Ni", "Ta", "Ta", "Ta", "Ni", "Ni", "Ni", "Ni", "Ni", "Ni", "Ni", "Ni", "Ni", "Ta", "Ta", "Ta", "Ni", "Ni", "Ni", "Ni", "Ni", "Ni", "Ni", "Ni", "Ni", "Ta", "Ta", "Ta", "Ni", "Ni", "Ni", "Ni", "Ni", "Ni", "Ni", "Ni", "Ni", "Ta", "Ta", "Ta", "Ni", "Ni", "Ni", "Ni", "Ni", "Ni"], "cartesian_positions_angstrom": [[3.588, 0.579, -13.609], [1.716, 9.547, -13.509], [5.624, 9.557, -13.488], [7.514, 7.534, -13.523], [1.788, 5.886, -13.426], [5.481, 5.929, -13.437], [5.623, 2.197, -13.329], [7.524, 0.474, -13.388], [1.684, 2.239, -13.356], [3.752, 3.977, -13.23], [7.362, 4.161, -13.154], [3.644, 7.756, -13.287], [3.696, 9.851, -12.19], [1.813, 7.956, -11.859], [1.889, 3.744, -11.687], [5.517, 7.936, -11.884], [-0.151, 9.33, -11.722], [3.737, 1.922, -11.578], [1.742, 0.218, -11.512], [5.51, 3.62, -11.275], [5.692, 0.212, -11.449], [-0.044, 2.161, -11.206], [3.654, 5.811, -11.546], [6.348, 5.869, -11.181], [1.047, 5.734, -11.122], [3.682, 8.328, -10.608], [-0.123, 7.566, -10.337], [7.441, 4.2, -10.071], [-0.086, -0.023, -10.051], [5.777, 1.816, -9.83], [3.753, 10.703, -9.886], [1.823, 1.788, -9.842], [2.182, 6.903, -9.557], [5.275, 7.098, -9.499], [4.728, 4.814, -9.53], [-0.006, 9.669, -7.873], [3.802, 9.667, -7.72], [-0.023, 3.957, -7.709], [5.805, 2.541, -7.564], [1.939, 2.689, -7.672], [1.905, 8.252, -7.676], [5.741, 8.338, -7.609], [3.941, 3.945, -7.539], [5.778, 6.838, -5.78], [5.803, 1.25, -5.677], [1.91, 6.822, -5.788], [1.919, 1.355, -5.752], [0.037, -0.044, -5.8], [-0.009, 5.442, -5.84], [3.826, 0.026, -5.734], [3.856, 5.472, -5.766], [0.0, 9.519, -3.846], [0.0, 4.08, -3.846], [3.846, 9.519, -3.846], [3.846, 4.08, -3.846], [1.923, 2.72, -3.846], [1.923, 8.159, -3.846], [5.77, 2.72, -3.846], [5.77, 8.159, -3.846], [1.923, 1.36, -1.923], [1.923, 6.8, -1.923], [5.77, 1.36, -1.923], [5.77, 6.8, -1.923], [3.846, 5.44, -1.923], [3.846, 0.0, -1.923], [0.0, 5.44, -1.923], [0.0, 0.0, -1.923], [3.846, 4.08, 0.0], [3.846, 9.519, 0.0], [0.0, 4.08, 0.0], [0.0, 9.519, 0.0], [5.77, 8.159, 0.0], [5.77, 2.72, 0.0], [1.923, 8.159, 0.0], [1.923, 2.72, 0.0], [5.77, 6.8, 1.923], [5.77, 1.36, 1.923], [1.923, 6.8, 1.923], [1.923, 1.36, 1.923], [0.0, 0.0, 1.923], [0.0, 5.44, 1.923], [3.846, 0.0, 1.923], [3.846, 5.44, 1.923], [0.0, 9.519, 3.846], [0.0, 4.08, 3.846], [3.846, 9.519, 3.846], [3.846, 4.08, 3.846], [1.923, 2.72, 3.846], [1.923, 8.159, 3.846], [5.77, 2.72, 3.846], [5.77, 8.159, 3.846], [1.901, 1.382, 5.775], [1.898, 6.777, 5.802], [5.791, 1.364, 5.738], [5.799, 6.779, 5.801], [3.846, 5.451, 5.832], [3.838, 0.061, 5.734], [0.006, 5.378, 5.835], [0.001, 0.03, 5.692], [3.8, 3.215, 6.915], [3.811, 9.558, 7.584], [5.765, 8.258, 7.632], [0.008, 9.57, 7.567], [1.896, 8.217, 7.664], [5.977, 2.533, 7.763], [0.023, 4.227, 7.93], [1.7, 2.468, 7.866], [3.837, 5.291, 8.314], [3.848, 2.934, 9.448], [5.68, 4.756, 9.801], [2.002, 4.703, 9.845], [5.851, 1.15, 9.685], [3.797, 10.389, 9.781], [7.679, 5.759, 9.752], [0.078, 10.149, 9.84], [5.822, 7.98, 9.962], [1.87, 1.258, 10.002], [1.777, 8.051, 10.034], [3.809, 6.541, 10.329], [1.913, 10.114, 11.172], [3.831, 8.522, 11.278], [-0.075, 8.158, 11.348], [1.84, 6.302, 11.468], [3.84, 1.115, 11.474], [1.97, 3.012, 11.468], [0.025, 1.102, 11.365], [3.944, 4.676, 11.568], [5.779, 2.822, 11.641], [5.802, 10.182, 11.529], [0.078, 4.619, 11.785], [5.867, 6.45, 11.933], [5.803, 8.33, 13.187], [3.891, 6.564, 13.21], [1.952, 1.042, 13.216], [3.862, 10.134, 13.216], [0.064, 10.108, 13.194], [1.952, 8.35, 13.203], [0.087, 2.847, 13.272], [5.84, 4.675, 13.32], [3.908, 2.84, 13.322], [0.086, 6.46, 13.289], [5.85, 1.037, 13.308], [2.11, 4.655, 13.466], [0.071, 1.021, 15.032], [0.073, 4.669, 15.058], [0.072, 8.326, 14.998], [5.845, 2.836, 15.085], [5.825, 6.542, 15.047], [5.821, 10.091, 15.03], [3.896, 1.022, 15.036], [3.97, 4.692, 15.08], [3.889, 8.329, 14.986], [1.972, 2.803, 15.065], [2.001, 6.552, 15.014], [1.976, 10.122, 14.993], [3.913, 2.859, 16.808], [3.91, 6.514, 16.786], [3.913, 10.104, 16.8], [1.99, 4.682, 16.791], [1.989, 8.33, 16.783], [1.99, 1.023, 16.824], [0.073, 2.854, 16.813], [0.075, 6.507, 16.768], [0.06, 10.105, 16.799], [5.856, 4.693, 16.786], [5.833, 8.307, 16.803], [5.834, 1.029, 16.813], [0.066, 4.704, 18.546], [0.064, 8.283, 18.57], [0.058, 1.043, 18.562], [5.845, 6.463, 18.543], [5.835, 10.095, 18.58], [5.831, 2.893, 18.569], [3.922, 4.704, 18.546], [3.914, 8.284, 18.578], [3.928, 1.047, 18.562], [1.98, 6.522, 18.531], [1.992, 10.083, 18.569], [1.994, 2.884, 18.569], [3.934, 6.474, 20.378], [3.903, 10.104, 20.3], [3.937, 2.905, 20.294], [1.983, 8.258, 20.343], [1.996, 1.029, 20.258], [1.997, 4.776, 20.269], [0.039, 6.472, 20.385], [0.086, 10.09, 20.296], [0.036, 2.909, 20.274], [5.84, 8.184, 20.339], [5.842, 1.048, 20.336], [5.839, 4.736, 20.404]]}, "structure_relaxed_in_r2scan": {"lattice_angstrom": [[7.693, 0.0, 0.0], [0.0, 10.879, 0.0], [-1.629, 2.42, 35.49]], "species": ["Ni", "Ni", "Ni", "Ta", "Ni", "Ni", "Ni", "Ta", "Ni", "Ni", "Ta", "Ni", "Si", "Si", "Si", "Si", "Ni", "Ta", "Ni", "Ni", "Ni", "Ni", "Ta", "Ni", "Ni", "Ni", "Si", "Si", "Si", "Si", "Si", "Si", "Si", "Si", "Si", "Si", "Si", "Si", "Si", "Si", "Si", "Si", "Si", "Si", "Si", "Si", "Si", "Si", "Si", "Si", "Si", "Si", "Si", "Si", "Si", "Si", "Si", "Si", "Si", "Si", "Si", "Si", "Si", "Si", "Si", "Si", "Si", "Si", "Si", "Si", "Si", "Si", "Si", "Si", "Si", "Si", "Si", "Si", "Si", "Si", "Si", "Si", "Si", "Si", "Si", "Si", "Si", "Si", "Si", "Si", "Si", "Si", "Si", "Si", "Si", "Si", "Si", "Si", "Si", "Si", "Si", "Si", "Si", "Si", "Si", "Si", "Si", "Si", "Ta", "Si", "Si", "Si", "Si", "Ni", "Si", "Si", "Si", "Si", "Si", "Ni", "Ni", "Ni", "Ni", "Ni", "Ni", "Ni", "Ni", "Ta", "Ta", "Si", "Si", "Ni", "Ni", "Ta", "Ni", "Ni", "Ta", "Ni", "Ni", "Ni", "Ni", "Ni", "Ta", "Ni", "Ni", "Ni", "Ta", "Ta", "Ta", "Ni", "Ni", "Ni", "Ni", "Ni", "Ni", "Ni", "Ni", "Ni", "Ta", "Ta", "Ta", "Ni", "Ni", "Ni", "Ni", "Ni", "Ni", "Ni", "Ni", "Ni", "Ta", "Ta", "Ta", "Ni", "Ni", "Ni", "Ni", "Ni", "Ni", "Ni", "Ni", "Ni", "Ta", "Ta", "Ta", "Ni", "Ni", "Ni", "Ni", "Ni", "Ni"], "cartesian_positions_angstrom": [[3.58, 0.562, -13.623], [1.7, 9.548, -13.522], [5.603, 9.555, -13.498], [7.495, 7.508, -13.524], [1.758, 5.886, -13.448], [5.481, 5.927, -13.446], [5.602, 2.162, -13.326], [7.506, 0.452, -13.402], [1.657, 2.226, -13.341], [3.69, 3.937, -13.234], [7.324, 4.146, -13.15], [3.628, 7.744, -13.34], [3.683, 9.819, -12.217], [1.8, 7.931, -11.908], [1.876, 3.712, -11.659], [5.487, 7.892, -11.929], [-0.177, 9.297, -11.748], [3.701, 1.871, -11.558], [1.744, 0.179, -11.455], [5.502, 3.545, -11.266], [5.672, 0.206, -11.446], [-0.052, 2.09, -11.206], [3.608, 5.794, -11.569], [6.298, 5.808, -11.158], [1.02, 5.686, -11.128], [3.652, 8.277, -10.655], [-0.154, 7.521, -10.392], [7.435, 4.144, -10.1], [-0.117, -0.072, -10.069], [5.747, 1.78, -9.814], [3.746, 10.613, -9.932], [1.789, 1.816, -9.841], [2.147, 6.914, -9.594], [5.258, 7.12, -9.534], [4.718, 4.814, -9.563], [-0.009, 9.685, -7.869], [3.792, 9.667, -7.725], [-0.004, 3.955, -7.726], [5.839, 2.509, -7.555], [1.97, 2.686, -7.668], [1.9, 8.25, -7.692], [5.739, 8.344, -7.624], [3.993, 3.941, -7.548], [5.782, 6.848, -5.788], [5.807, 1.239, -5.658], [1.903, 6.826, -5.796], [1.927, 1.361, -5.741], [0.047, -0.042, -5.79], [-0.012, 5.441, -5.847], [3.827, 0.02, -5.733], [3.86, 5.476, -5.774], [0.0, 9.519, -3.846], [0.0, 4.08, -3.846], [3.846, 9.519, -3.846], [3.846, 4.08, -3.846], [1.923, 2.72, -3.846], [1.923, 8.159, -3.846], [5.77, 2.72, -3.846], [5.77, 8.159, -3.846], [1.923, 1.36, -1.923], [1.923, 6.8, -1.923], [5.77, 1.36, -1.923], [5.77, 6.8, -1.923], [3.846, 5.44, -1.923], [3.846, 0.0, -1.923], [0.0, 5.44, -1.923], [0.0, 0.0, -1.923], [3.846, 4.08, 0.0], [3.846, 9.519, 0.0], [0.0, 4.08, 0.0], [0.0, 9.519, 0.0], [5.77, 8.159, 0.0], [5.77, 2.72, 0.0], [1.923, 8.159, 0.0], [1.923, 2.72, 0.0], [5.77, 6.8, 1.923], [5.77, 1.36, 1.923], [1.923, 6.8, 1.923], [1.923, 1.36, 1.923], [0.0, 0.0, 1.923], [0.0, 5.44, 1.923], [3.846, 0.0, 1.923], [3.846, 5.44, 1.923], [0.0, 9.519, 3.846], [0.0, 4.08, 3.846], [3.846, 9.519, 3.846], [3.846, 4.08, 3.846], [1.923, 2.72, 3.846], [1.923, 8.159, 3.846], [5.77, 2.72, 3.846], [5.77, 8.159, 3.846], [1.907, 1.387, 5.776], [1.907, 6.782, 5.808], [5.788, 1.365, 5.742], [5.792, 6.77, 5.802], [3.842, 5.432, 5.817], [3.839, 0.049, 5.73], [0.01, 5.374, 5.852], [0.006, 0.028, 5.693], [3.755, 3.136, 6.911], [3.826, 9.569, 7.604], [5.773, 8.237, 7.652], [0.018, 9.565, 7.572], [1.922, 8.2, 7.707], [5.957, 2.494, 7.798], [-0.005, 4.19, 7.948], [1.628, 2.399, 7.902], [3.754, 5.333, 8.296], [3.806, 2.846, 9.449], [5.527, 4.756, 9.698], [1.995, 4.681, 9.807], [5.848, 1.142, 9.732], [3.776, 10.532, 9.756], [7.569, 5.544, 9.866], [0.096, 10.151, 9.844], [5.76, 7.976, 10.0], [1.857, 1.29, 10.074], [1.799, 8.076, 10.101], [3.77, 6.56, 10.458], [1.897, 10.164, 11.179], [3.845, 8.651, 11.224], [-0.09, 8.211, 11.35], [1.764, 6.238, 11.457], [3.893, 1.126, 11.571], [1.943, 3.048, 11.534], [-0.009, 1.103, 11.364], [3.92, 4.634, 11.571], [5.796, 2.903, 11.623], [5.818, 10.186, 11.575], [0.104, 4.624, 11.925], [5.96, 6.403, 11.883], [5.833, 8.309, 13.191], [3.909, 6.614, 13.112], [1.958, 1.066, 13.252], [3.881, 10.149, 13.243], [0.082, 10.123, 13.211], [1.98, 8.351, 13.192], [0.084, 2.846, 13.322], [5.846, 4.704, 13.369], [3.938, 2.85, 13.359], [0.095, 6.496, 13.334], [5.882, 1.079, 13.315], [2.157, 4.681, 13.522], [0.086, 1.035, 15.052], [0.093, 4.684, 15.082], [0.095, 8.34, 15.006], [5.852, 2.837, 15.112], [5.824, 6.573, 15.074], [5.842, 10.113, 15.018], [3.905, 1.034, 15.056], [3.996, 4.709, 15.115], [3.906, 8.342, 14.98], [1.988, 2.804, 15.1], [2.036, 6.585, 15.033], [1.993, 10.126, 14.996], [3.925, 2.87, 16.825], [3.925, 6.538, 16.796], [3.932, 10.111, 16.807], [2.001, 4.701, 16.808], [2.005, 8.35, 16.791], [2.007, 1.022, 16.84], [0.084, 2.864, 16.83], [0.082, 6.528, 16.77], [0.072, 10.117, 16.808], [5.877, 4.707, 16.794], [5.844, 8.332, 16.804], [5.845, 1.027, 16.829], [0.077, 4.722, 18.547], [0.077, 8.288, 18.562], [0.071, 1.056, 18.563], [5.857, 6.472, 18.546], [5.848, 10.1, 18.593], [5.842, 2.904, 18.578], [3.934, 4.723, 18.544], [3.924, 8.292, 18.573], [3.938, 1.057, 18.562], [1.994, 6.535, 18.52], [2.007, 10.09, 18.561], [2.005, 2.902, 18.56], [3.95, 6.477, 20.382], [3.911, 10.108, 20.29], [3.954, 2.908, 20.287], [1.997, 8.262, 20.342], [2.008, 1.051, 20.248], [2.013, 4.79, 20.267], [0.059, 6.472, 20.38], [0.101, 10.097, 20.282], [0.046, 2.928, 20.276], [5.849, 8.182, 20.316], [5.858, 1.054, 20.328], [5.848, 4.748, 20.404]]}}], "notes_on_the_results": {"notes": ["in 2 of its 3 cells the two crystals have mixed, so the interface isn't abrupt: the barrier there is that of the mixed layer found, and not of the contact's own crystal and face, and the interface energy includes the heat of that reaction, as far as this thin cell and short search let it go", "the search could add or remove atoms at the chemical potentials given, as if from a reservoir, and the interface energy includes what that gained; had the two crystals been their only source, with pure elements left over, the same cells would give 0.49 J/m², or less if those elements reacted in turn"]}, "run_times": ["structure search with the learned potential PET-MAD, 5 runs (94 to 216 atoms): 471 to 1,561 s each on 16 vCPUs (AMD EPYC, Intel Xeon).", "r²SCAN relaxation in our DFT code, 3 runs (99 to 216 atoms): 62 to 1,872 s each on 16 vCPUs (AMD EPYC, Intel Xeon).", "r²SCAN single point in our DFT code (99 atoms): 437 s on 16 vCPUs (Intel Xeon).", "r²SCAN single point in our DFT code (216 atoms): 309 s on 60 vCPUs (AMD EPYC).", "r²SCAN single point in our DFT code (191 atoms): 399 s on 16 vCPUs (AMD EPYC)."]}